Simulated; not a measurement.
{"formula": "Ra3P2S8", "space_group": "P-3m1", "property": "electric field gradients and quadrupole couplings", "method": {"name": "r²SCAN+rVV10", "program": "dft", "known_error": "In our tests on 74 crystals, 83 quadrupole couplings of various elements lay typically 10% from the measured ones, and within 25% four times in five, though small ones can be far off."}, "notes": ["The gradients are for atoms at rest. Vzz is the tensor's principal value of largest size. A coupling is the size of eQVzz/h, for the isotope's tabulated quadrupole moment Q (Stone, IAEA, INDC(NDS)-0833, 2021). A site's number counts its element's sites in the structure's order.", "We haven't compared a gradient at Ra1 and Ra2 with measurement, so the known error doesn't cover it.", "The values leave out spin–orbit coupling.", "The remaining notes are on the crystal's structure and ground state.", "Nearly all the compounds of Ra from which the hull is built are copies of like elements' compounds, so a missing competing phase is likelier than usual.", "The gap in r²SCAN+rVV10 is typically 20 to 30% too narrow, by our tests."], "values": {"sites": {"Ra1": {"Vzz_1e21_V_per_m2": -20.8, "asymmetry": 0.0}, "Ra2": {"Vzz_1e21_V_per_m2": 9.33, "asymmetry": 0.0}, "P": {"Vzz_1e21_V_per_m2": -0.52, "asymmetry": 0.0}, "S1": {"Vzz_1e21_V_per_m2": 18.4, "asymmetry": 0.0, "Vzz_axis": "along c (towards a neighbouring P)", "isotope": "33S", "quadrupole_coupling_size_MHz": 30.8, "highest_NQR_line_MHz": 15.4}, "S2": {"Vzz_1e21_V_per_m2": 17.5, "asymmetry": 0.04, "Vzz_axis": "towards a neighbouring P", "isotope": "33S", "quadrupole_coupling_size_MHz": 29.4, "highest_NQR_line_MHz": 14.7}}}, "structure": {"cell": {"a": 6.723, "c": 8.872}, "sites": [["Ra", "1a", 0, 0, 0], ["Ra", "2d", "1/3", "2/3", 0.3654], ["P", "2d", "1/3", "2/3", 0.7807], ["S", "2d", "1/3", "2/3", 0.0078], ["S", "6i", 0.1706, 0.8294, 0.6928]], "relaxed_in": "r²SCAN+rVV10", "starting_structure": "a guess, made by putting other elements into another crystal's structure, with its cell estimated from like compounds, by learned potentials and a fit to DFT's volumes"}, "ground_state": {"method": "r²SCAN+rVV10", "program": "dft", "energy_above_hull_meV_per_atom": 0, "magnetic_order": "none"}, "notes_on_the_results": {"notes": ["By Löwdin's projections, S1's p orbital along the axis of Vzz holds 1.19 electrons, and the two across it 1.74 each on average; S2's p orbital along the axis of Vzz holds 1.19 electrons, and the two across it 1.70 each on average. These counts move charge from anions to cations, so they compare only between sites with like neighbours, and to about 0.03 electron. In our tests such counts followed large changes of a gradient, but not always those of about 10%."]}, "run_times": {"this_property": ["r²SCAN+rVV10 single point with electric field gradients (13 atoms, 144 k-points): 26 s on 4 vCPUs (Intel Xeon).", "r²SCAN+rVV10 single point (13 atoms, 144 k-points): 43 s on 4 vCPUs (Intel Xeon).", "Together these used 4.6 vCPU-minutes."]}}